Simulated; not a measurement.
{"formula": "TbYV2O8", "space_group": "I-4m2", "property": "orbital make-up of the electronic states", "method": {"name": "r²SCAN, with Löwdin's projections of the states", "program": "our DFT code", "known_error": "In our tests on 61 crystals, our DFT code and VASP agreed within 0.05 eV on a centre and 1 point on a share nine times in ten, but another choice of orbitals often changes a share by 10 to 60% of itself, and typically moves a centre by 0.1 eV, or by 0.3 for an early metal's d and 0.7 for a metal's p."}, "notes": ["Our DFT code projects the states on free atoms' orbitals, made orthogonal by Löwdin's method, and our own script averages over energy, so counts and shares are approximate.", "A shell's centre is the mean energy of the middle 80% of its filled states, over all its element's atoms, and its marks are the means around their 10% and 90% points. Its count includes its share of the bonds, so a formally empty shell has one too.", "What a shell has below the lowest energy that is counted, as in the 2s bands of N, O and F, is left out, so its count can be short.", "Energies are from the valence-band top, and states are counted down to −12 eV. A shell may have gaps between its marks, so its centre is a mean and needn't be a level. Weight in a distant band can pull a mark far out, and the centre too.", "The shares of the highest filled and the lowest empty state are means over any states that are degenerate with them. Those within 0.3 eV can differ, since a flatter band nearby can outweigh that state.", "The rest of the states lies in shells that aren't named, such as most elements' outer s, or in no orbital, as between the atoms. Most metals' empty p shells aren't projected on, so their neighbours' counts and shares take in part of that weight.", "The d shells of Tb and Y are wide enough to take in part of the neighbours' states, so their weight in the filled states can be too high.", "The remaining notes are on the crystal's structure and ground state.", "Tb is calculated as trivalent, with its 4f electrons held in the core, so their moment and levels are left out. Its PAW file is pslibrary's, regenerated with an added f projector that was set by agreement with VASP.", "Tb's filled 4f level can really lie above the anions' bands, and narrow the gap greatly.", "The gap in r²SCAN is usually too narrow, unless a real 4f level lies inside it."], "values": {"filled_shells": {"Tb 5d": {"electrons_per_atom": 1.1, "centre_eV": -2.58, "lower_mark_eV": -3.7, "upper_mark_eV": -1.0}, "Y 4d": {"electrons_per_atom": 1.1, "centre_eV": -2.55, "lower_mark_eV": -3.7, "upper_mark_eV": -1.0}, "V 3d": {"electrons_per_atom": 2.9, "centre_eV": -3.0, "lower_mark_eV": -3.8, "upper_mark_eV": -1.9}, "O 2p": {"electrons_per_atom": 4.8, "centre_eV": -1.92, "lower_mark_eV": -3.6, "upper_mark_eV": -0.4}}, "shares_within_0.3_eV_of_the_valence_band_top_percent": {"O 2p": 98, "the rest": 1}, "shares_within_0.3_eV_of_the_conduction_band_bottom_percent": {"V 3d": 69, "O 2p": 12, "Y 4d": 9, "Tb 5d": 9, "the rest": 1}, "shares_of_the_highest_filled_state_percent": {"O 2p": 99, "the rest": 1}, "shares_of_the_lowest_empty_state_percent": {"V 3d": 70, "Y 4d": 11, "Tb 5d": 11, "O 2p": 8, "the rest": 1}}, "structure": {"cell": {"a": 7.144, "c": 6.287}, "sites": [["Tb", "2a", 0, 0, 0], ["Y", "2c", 0, 0.5, 0.25], ["V", "2b", 0, 0, 0.5], ["V", "2d", 0, 0.5, 0.75], ["O", "8i", 0.1839, 0, 0.6733], ["O", "8i", 0.3166, 0, 0.0762]], "relaxed_in": "r²SCAN", "starting_structure": "a guess, made by putting other elements into another crystal's structure, and relaxing or resizing it with learned potentials"}, "ground_state": {"method": "r²SCAN", "program": "our DFT code", "energy_above_hull_meV_per_atom": 0, "magnetic_order_without_4f_moments": "none"}, "run_times": {"this_property": ["Our DFT code, r²SCAN single point with density of states (12 atoms, 6×6×6 k-mesh, 12×12×12 k-mesh for the density of states): 30 s on 16 vCPUs (Intel Xeon)."]}}